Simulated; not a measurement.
{"formula": "Pb2CeF8", "space_group": "C2/m", "property": "refractive index and optical absorption", "method": {"name": "r²SCAN+rVV10 by independent particles, moved to HSE06's gap, without excitons, local fields, phonons or spin–orbit coupling", "program": "dft", "known_error": "In our tests on 54 crystals with direct gaps over 1.2 eV, it missed the refractive index measured below the gap by 3% on average, while Abbe numbers were about a quarter too high, and absorption near the edge was often only half the measured."}, "notes": ["If p, d or f levels of Pb form a band edge, spin–orbit coupling mixes them, which can brighten a weak or forbidden transition, though not one that parity forbids, and can shrink the spread between polarisations. r²SCAN+rVV10 misplaces the f levels of Ce, so the transitions from or to them are unreliable.", "The onsets share the error of HSE06's gap. In our three tests on gaps that end in an empty f level, HSE06 without spin–orbit coupling lay 0 to 1.1 eV above the measured optical gap.", "In our tests on five halides of Tl or Pb, HSE06's gap with the coupling was 0.4 to 1.0 eV narrower than the measured one.", "Coordinates of k are in the reciprocal axes of the conventional cell."], "caution": "Some of these results are doubtful; see the notes after them.", "structure": {"cell": {"a": 14.485, "b": 4.054, "c": 5.678, "beta": 110.78}, "sites": [["Pb", "4i", 0.3192, 0, 0.3252], ["Ce", "2a", 0, 0, 0], ["F", "4i", 0.094, 0, 0.3999], ["F", "4i", 0.1459, 0, 0.9539], ["F", "4i", 0.2851, 0, 0.6996], ["F", "4i", 0.4835, 0, 0.1973]], "relaxed_in": "r²SCAN+rVV10", "starting_structure": "a calculated one from the Alexandria database"}, "values": {"refractive_index_at_long_wavelengths": 1.88, "electronic_permittivity": 3.54, "refractive_index_at_589_nm": 1.97, "refractive_index_at_589_nm_by_polarisation": {"along b": 1.92, "at 54° from c": 1.97, "at 34° from a": 2.02}, "birefringence_at_long_wavelengths": 0.057, "birefringence_at_589_nm": 0.095, "abbe_number": null, "onset_of_direct_absorption_at_1_per_μm_eV": 2.84, "onset_above_band_gap_eV": 0.22, "onset_of_direct_absorption_at_10_per_μm_eV": 2.94, "direct_absorption_at_589_nm_per_μm": 0, "efficiency_of_an_ideal_solar_cell_0.5_μm_thick_by_direct_absorption_percent": 6.4}, "ground_state": {"method": "r²SCAN+rVV10", "program": "dft", "energy_above_hull_meV_per_atom": 0, "magnetic_order": "none"}, "notes_on_the_results": {"notes": ["Every transition is moved up by 1.25 eV, which makes the least direct gap 2.64 eV, as in HSE06. That is also its band gap, to within 0.02 eV.", "The transition across r²SCAN+rVV10's least direct gap, at a point near k = (1, 0.43, −0.5), is forbidden or nearly so: its Kane energy 2|p|²/m is under 0.01 eV. No transition at that point up to 3.0 eV higher has a mean Kane energy of 1 eV.", "Some polarisation reaches 1 per μm at 2.81 eV, and at 2.90 eV all of them do, a spread of 0.09 eV. The first polarisation lies along b and the last at 50° from a, 90° apart.", "Up to 10 eV, the mean ε₂, smoothed by 0.1 eV, has peaks of 2.4 at 3.1 eV, 1.9 at 5.0 eV, 3.7 at 7.9 eV and 4.0 at 9.2 eV.", "The mean index rises by 0.1185 from 656 to 486 nm, for an Abbe number of 8.2, which doesn't count, since the crystal absorbs at or near those wavelengths.", "Sunlight (AM1.5G) offers 4.7 mA/cm² above the band gap of 2.63 eV, of which a film 500 nm thick on a mirror, with no reflection at its front, absorbs 3.0. With only the radiative loss of a perfect absorber with that gap, a film's efficiency would be 6.4%.", "Spin–orbit coupling, which is left out, narrows the least direct gap by 0.09 eV, and may move the onsets by as much.", "The remaining notes are on the crystal's structure and ground state.", "Spin–orbit coupling narrows the gap in r²SCAN+rVV10 little, if at all. In our tests on such compounds of Pb, Bi or Po, that gap was typically 20 to 30% narrower than HSE06's, which may itself be too wide."]}, "run_times": {"this_property": ["HSE06 single point with band energies (11 atoms, 135 k-points, bands at 7 k-points): 2.2 min on 16 vCPUs (Intel Xeon).", "r²SCAN+rVV10 single point with independent-particle optics (11 atoms, 135 k-points, 94 bands, k·p interpolation between the k-points): 77 s on 4 vCPUs (Intel Xeon).", "r²SCAN+rVV10 single point with independent-particle optics (11 atoms, 135 k-points, 1 k-point for the optics, 27 empty bands): 63 s on 4 vCPUs (Intel Xeon).", "Together these used 45 vCPU-minutes."]}}